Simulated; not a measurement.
{"formula": "C6H6AgNO2", "space_group": "P2_1/c", "property": "refractive index and optical absorption", "method": {"name": "r²SCAN+rVV10 by independent particles, moved to HSE06's gap, without excitons, local fields, phonons or spin–orbit coupling", "program": "dft", "known_error": "In our tests on 54 crystals with direct gaps over 1.2 eV, it missed the refractive index measured below the gap by 3% on average, while Abbe numbers were about a quarter too high, and absorption near the edge was often only half the measured."}, "notes": ["Local fields, which are strong in a molecule or a molecular ion, would lower the index most along its bonds, and can halve the birefringence, though they hardly changed a carbonate's.", "Coordinates of k are in the reciprocal axes of the conventional cell.", "The remaining notes are on the crystal's structure and ground state.", "r²SCAN+rVV10 puts Cu's and Ag's filled d levels too high, so such a compound's gap is typically 0.6 to 1.1 eV too narrow, and can close."], "caution": "The crystal's structure or ground state is in some doubt; see the notes after the results.", "values": {"refractive_index_at_long_wavelengths": 1.82, "electronic_permittivity": 3.31, "refractive_index_at_589_nm": 1.87, "refractive_index_at_589_nm_by_polarisation": {"at 29° from a": 1.61, "at 23° from c": 1.95, "along b": 2.01}, "birefringence_at_long_wavelengths": 0.358, "birefringence_at_589_nm": 0.394, "abbe_number": 23, "onset_of_direct_absorption_at_1_per_μm_eV": 4.49, "onset_above_band_gap_eV": 0.07, "onset_of_direct_absorption_at_10_per_μm_eV": 4.57, "direct_absorption_at_589_nm_per_μm": 0, "efficiency_of_an_ideal_solar_cell_0.5_μm_thick_by_direct_absorption_percent": 0.0}, "structure": {"cell": {"a": 3.662, "b": 13.389, "c": 12.683, "beta": 95.4}, "sites": [["Ag", "4e", 0.0741, 0.124, 0.4298], ["C", "4e", 0.1575, 0.7191, 0.3971], ["C", "4e", 0.2027, 0.6109, 0.3715], ["C", "4e", 0.2281, 0.606, 0.8578], ["C", "4e", 0.2718, 0.7052, 0.8271], ["C", "4e", 0.4217, 0.7225, 0.7275], ["C", "4e", 0.4842, 0.1325, 0.8356], ["O", "4e", -0.0153, 0.2392, 0.0194], ["O", "4e", 0.466, 0.6919, 0.1921], ["N", "4e", 0.1898, 0.523, 0.8815], ["H", "4e", 0.0447, 0.5919, 0.2968], ["H", "4e", 0.1123, 0.5663, 0.4361], ["H", "4e", 0.2625, 0.596, 0.6321], ["H", "4e", 0.3322, 0.1557, 0.9012], ["H", "4e", 0.3296, 0.0777, 0.7858], ["H", "4e", 0.487, 0.594, 0.36]], "relaxed_in": "r²SCAN+rVV10", "starting_structure": "a measured one from the Crystallography Open Database"}, "ground_state": {"method": "r²SCAN+rVV10", "program": "dft", "energy_above_hull_meV_per_atom": 277, "magnetic_order": "none"}, "notes_on_the_results": {"notes": ["Every transition is moved up by 1.07 eV, which makes the least direct gap 4.49 eV, as in HSE06. The band gap in HSE06 is 4.42 eV, and without phonons nothing is absorbed between the two.", "The transition across r²SCAN+rVV10's least direct gap, at a point near k = (0.5, 0.17, 0), is weak: its Kane energy 2|p|²/m is 0.09 eV, as a mean over polarisations. The first transition at that point whose mean Kane energy is 1 eV or more lies 0.54 eV higher. But absorption is strong just above that gap, so the transition across the least direct gap doesn't describe the edge.", "The polarisations' onsets lie close together: their spread, from where one reaches 1 per μm to where all do, is 0.07 eV.", "Up to 11 eV, the mean ε₂, smoothed by 0.1 eV, has peaks of 3.1 at 5.0 eV, 3.9 at 5.7 eV, 2.5 at 9.0 eV and 2.7 at 9.7 eV.", "The onsets share the error of HSE06's gap. In our tests on crystals other than halides to which it gave 4 to 6 eV, HSE06 missed 14 measured band gaps by 0.4 eV on average, nearly always too narrow, and 28 edges of absorption by as much, either way.", "The remaining notes are on the crystal's structure and ground state.", "Its volume ends 5% smaller than in the measured structure from which it began."]}, "run_times": {"this_property": ["HSE06 single point with band energies (64 atoms, 10 k-points, bands at 8 k-points): 41 s on 16 vCPUs (AMD EPYC).", "r²SCAN+rVV10 single point with independent-particle optics (64 atoms, 32 k-points, 284 bands, k·p interpolation between the k-points): 70 s on 16 vCPUs (AMD EPYC).", "r²SCAN+rVV10 single point with independent-particle optics (64 atoms, 32 k-points, 1 k-point for the optics, 89 empty bands): 34 s on 16 vCPUs (AMD EPYC).", "Together these used 39 vCPU-minutes."]}}